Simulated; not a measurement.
{"step": "O–H → H on another O, sought towards the channel's middle, in a cell of charge +1", "site": "one of the stack's own O atoms", "place": "2.5 Å into the amorphous InGaZnO₄ from interface 2, amorphous InGaZnO₄ over amorphous Al₂O₃", "stack": "amorphous Al₂O₃ on amorphous InGaZnO₄", "series": ["a proton's hop in amorphous InGaZnO₄, towards the channel's middle, in a stack of amorphous Al₂O₃ on amorphous InGaZnO₄, by its depth at interface 2, amorphous InGaZnO₄ over amorphous Al₂O₃"], "model": "The clean cell has 270 atoms and is 11.0 × 11.0 Å in the plane. It repeats 14 Å of amorphous InGaZnO₄ and 11 Å of amorphous Al₂O₃, with no vacuum. The periodic stack has 14 Å of amorphous InGaZnO₄ and 11 Å of amorphous Al₂O₃, with two abrupt interfaces and no hydrogen. Both glasses were melted and quenched together, with walls to keep their cations from mixing, on the learned potential NEP89, and then annealed on the learned potential PET-MAD, while a restraint kept the layers from polarising along the normal. This one was chosen from 8 that r²SCAN relaxed, by their energies, gaps, built-in fields and odd coordinations. r²SCAN aged it by keeping whichever of 630 local disturbances lowered it, and relaxed its atoms and its period at a fixed area. The disorder of so small a cell leaves a built-in field of about 0.4 V/nm in the amorphous InGaZnO₄, in r²SCAN. It is one model of many possible local structures.", "method": "Plane-wave PAW DFT in our DFT code, with waves that fade out about a cutoff of 510 eV and end at 561, the one k-point (¼, ¼, ¼) and 0.01 eV of Gaussian smearing. A model of springs sketched routes for this step, with its possible partners and the sides from which they meet. A learned potential followed those, and proposed 2 routes. The meta-GGA r²SCAN took a single point at each one's top, and relaxed the ends of the lowest 1, with all atoms free in a fixed lattice. It ran a climbing-image nudged elastic band of five inner images on 1 of them. The screened hybrid HSE06 then relaxed that route's ends and band again. The values in the double range-separated hybrid HISS are single points on HSE06's structures. A charge's periodic images are removed by this study's own solution of Komsa and Pasquarello's model for layered dielectrics. A band edge is the bulk's in the same functional, lined up by the potential in its layer. Every functional's start, top and end were solved with a search for lower electronic states. This is one step at one site of one model, and another mechanism can be lower. The energies have no vibrations, tunnelling or temperature.", "known_errors": "Against 10 measured activation energies of H₂'s reaction with dangling bonds and of the H's loss, with zero-point terms, HSE06 was 0.35 eV off on average (16% of their size). That missed our marks, but beat predicting no change between like cases. The others' mean misses were: HISS 0.36 eV (17%), r²SCAN 0.39 eV (18%). At the Si and Ge of a channel, its barriers counted from H₂ in the gas were on average 0.33 eV too low (21%), and its energies to free an H atom 0.48 eV too high (18%). Some of the measured barriers count from H₂ dissolved in the oxide, which could move that first error by 0.1 eV (6%) either way. Those are all in Si, SiGe, SiC or SiO₂, and no other material's, passivant's or step's energy was checked. In 162 cases drawn at random, a wider search from another seed found a top over 0.1 eV lower in r²SCAN for 11, by up to 1.05 eV (65% of its barrier). In 124 cases, VASP's r²SCAN barrier on the same structures differed by 0.01 eV on average (0.9%).", "notes": ["The two paths differ in whether Zn48–O76 changes, so some of the functionals' spread may come from that."], "conventions": "The reaction energy is the end's less the start's. Each is this route's own local minimum, with the reactants or the products side by side, and their lowest form can lie well under it. Atoms keep their numbers in the clean stack, but for added ones and the site's own H, which follow those, and z runs across the layers. Each near atom is given in one periodic image, so a bond may cross the cell's edge. An IAO charge is an atom's charge in our DFT code's intrinsic atomic orbitals. This thin cell's gap is wider than the bulk's, so it can hold a carrier on atoms that it would leave in a thick layer.", "bonds_in_HSE06": {"broken": ["O76–H271"], "formed": ["O67–H271"]}, "barrier_eV": {"HSE06": 0.13, "HISS": 0.21, "r²SCAN": 0.12}, "reverse_barrier_eV": {"HSE06": 0.59, "HISS": 0.7, "r²SCAN": 0.57}, "reaction_energy_eV": {"HSE06": -0.46, "HISS": -0.49, "r²SCAN": -0.45}, "agreement_of_the_functionals": {"spread_of_the_barrier": "0.09 eV, or 69% of HSE06's barrier", "all_give_the_reaction_energy_one_sign": true}, "paths": {"HSE06": {"distance_along_it_angstrom": [0.0, 0.46, 0.93, 1.28, 1.66, 1.99, 2.32], "uncorrected_energy_eV": [0.0, 0.01, 0.13, -0.2, -0.38, -0.43, -0.44], "lengths_angstrom": {"O67–H271": [1.99, 1.79, 1.32, 1.02, 0.98, 0.97, 0.97], "O76–H271": [0.98, 1.0, 1.16, 1.57, 1.89, 2.08, 2.21]}}, "r²SCAN": {"distance_along_it_angstrom": [0.0, 0.41, 0.83, 1.23, 1.59, 1.98, 2.36], "uncorrected_energy_eV": [0.0, 0.02, 0.12, -0.24, -0.38, -0.43, -0.44], "lengths_angstrom": {"Zn48–O76": [2.9, 2.69, 2.52, 2.5, 2.41, 2.34, 2.3], "O67–H271": [1.98, 1.75, 1.33, 1.01, 0.98, 0.97, 0.97], "O76–H271": [0.98, 1.01, 1.16, 1.65, 1.9, 2.08, 2.19]}}}, "hydrogen's_vibrations_in_r²SCAN": {"moving_atoms_with_all_others_held": ["H271"], "harmonic_modes_per_cm": {"start": [737, 954, 3278], "top": ["733i", 1253, 1486], "end": [678, 855, 3534]}, "zero_point_energy_to_add_eV": {"barrier": {"H": -0.138, "D": -0.098}, "reverse_barrier": {"H": -0.144, "D": -0.102}, "reaction_energy": {"H": 0.006, "D": 0.004}}}, "rates": {"about": "Estimates as (kT/h) exp(−barrier/kT), with any zero-point term above, and with no entropy or tunnelling. They are for atoms that already lie as at that end, so the supply of a reactant isn't in them. A barrier under 0.15 eV has none, nor has a path with no top between its ends, or an end that is held or that lies over a dip. The isotope ratio is from the harmonic partition functions of the modes above. An error of 0.1 eV is a factor of 18 at 125 °C, and of 6 at 400 °C.", "reverse at 125 °C": {"log10_per_second": {"HSE06": 7.3, "HISS": 5.9, "r²SCAN": 7.5}, "spread_in_decades": 1.6, "rate_over_that_with_D_for_every_moving_H": 3.9}, "reverse at 400 °C": {"log10_per_second": {"HSE06": 9.8, "HISS": 9.0, "r²SCAN": 10.0}, "spread_in_decades": 1.0, "rate_over_that_with_D_for_every_moving_H": 2.4}}, "electrons_in_HSE06": {"gap of amorphous InGaZnO₄, eV": 2.62, "start": {"iao_charges": {"H271": 0.38, "O67": -0.86, "O76": -0.74}}, "top": {"iao_charges": {"H271": 0.34, "O67": -0.82, "O76": -0.82}}, "end": {"iao_charges": {"H271": 0.36, "O67": -0.73, "O76": -0.89}}}, "ends_in_HSE06": {"start": [{"atom": "H271", "bonds_angstrom": {"O76": 0.98}}, {"atom": "O67", "bonds_angstrom": {"In34": 2.055, "In33": 2.165, "In21": 2.248}, "bond_angles_degrees": [97.0, 112.8, 120.3]}, {"atom": "O76", "bonds_angstrom": {"H271": 0.98, "Ga20": 1.906, "In28": 2.275}, "bond_angles_degrees": [100.5, 115.8, 119.5]}], "end": [{"atom": "H271", "bonds_angstrom": {"O67": 0.966}}, {"atom": "O67", "bonds_angstrom": {"H271": 0.966, "In34": 2.128, "In33": 2.323, "In21": 2.34}, "bond_angles_degrees": [95.5, 98.4, 106.2, 110.2, 117.8, 125.5]}, {"atom": "O76", "bonds_angstrom": {"Ga20": 1.866, "In28": 2.179, "In26": 2.386}, "bond_angles_degrees": [93.3, 102.6, 111.4]}]}, "near_atoms_in_HSE06_angstrom": {"start": {"H271": [0.13, 0.12, -0.51], "O76": [0.92, 0.26, -1.07], "O67": [-0.72, -0.42, 1.21], "Ga20": [2.24, 0.57, 0.27], "Zn48": [-0.4, -2.34, -1.08], "In34": [-2.62, -0.1, 0.48], "O265": [2.05, 0.66, 2.04], "O247": [0.5, -3.01, 0.48], "In21": [0.05, 0.79, 2.93], "O121": [-2.35, -1.96, -0.98], "In28": [0.67, 1.75, -2.77], "In33": [-0.5, -2.37, 2.14], "O77": [0.14, 3.06, -1.17], "O231": [-2.55, 1.97, 0.48], "O87": [3.45, -0.73, -0.11], "O93": [0.25, -2.01, -2.86], "O63": [2.81, 2.29, -0.27], "O237": [0.7, -1.19, 3.56], "In26": [2.24, -1.34, -2.73], "O195": [-3.57, -0.64, 2.3], "O214": [1.49, 0.28, -4.17], "O80": [3.6, 0.25, -2.69]}, "top, those over 0.1 Å from the start": {"H271": [0.0, 0.0, 0.0], "O76": [0.72, 0.18, -0.89], "O67": [-0.68, -0.36, 1.07], "Zn48": [-0.37, -2.03, -1.03], "In28": [0.63, 1.64, -2.65]}, "end, those over 0.1 Å from the start": {"H271": [-0.13, -0.27, 0.71], "O76": [0.91, 0.03, -1.22], "O67": [-0.84, -0.44, 1.33], "Ga20": [2.14, 0.51, 0.09], "Zn48": [-0.33, -1.92, -1.07], "In34": [-2.73, -0.09, 0.41], "O265": [1.86, 0.54, 1.87], "O247": [0.45, -2.89, 0.43], "In21": [0.08, 0.85, 3.06], "O121": [-2.35, -1.85, -0.94], "In28": [0.65, 1.61, -2.69], "In33": [-0.44, -2.54, 2.23], "O93": [0.25, -2.12, -2.88]}}, "run_times": ["r²SCAN relaxation in our DFT code (270 atoms): 71 s on 16 vCPUs (AMD EPYC).", "r²SCAN single point with a search for lower states in our DFT code, 4 runs (270 to 271 atoms): 135 to 171 s each on 16 vCPUs (AMD EPYC).", "sketches of the reaction's routes from a model of springs: 5 s on 2 vCPUs (AMD EPYC).", "searches for saddles and their ends with a learned potential, and not DFT (271 atoms): 81 s on one shared H100.", "r²SCAN single point in our DFT code, 2 runs (271 atoms): 35 to 46 s each on 16 vCPUs (AMD EPYC).", "r²SCAN relaxation of a reaction's end in our DFT code, 2 runs (271 atoms): 89 to 126 s each on 16 vCPUs (AMD EPYC).", "r²SCAN elastic band in our DFT code (271 atoms): 539 s on 16 vCPUs (AMD EPYC).", "HSE06 relaxation in our DFT code (270 atoms): 19 s on one H200.", "HSE06 single point with a search for lower states in our DFT code, 4 runs (270 to 271 atoms): 35 to 44 s each on one H200.", "HSE06 relaxation of a reaction's end in our DFT code (271 atoms): 348 s on 16 vCPUs (AMD EPYC).", "HSE06 relaxation of a reaction's end in our DFT code (271 atoms): 22 s on one H200.", "HSE06 elastic band in our DFT code (271 atoms): 79 s on one H200.", "HISS single point with a search for lower states in our DFT code, 2 runs (270 to 271 atoms): 53 to 63 s each on one H100.", "HISS single point with a search for lower states in our DFT code, 2 runs (271 atoms): 50 to 66 s each on one H200.", "r²SCAN displacements of hydrogen in our DFT code, 3 runs (271 atoms): 138 to 198 s each on 16 vCPUs (AMD EPYC)."]}